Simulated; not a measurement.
{"formula": "Li7O2Cl3", "space_group": "I4/mmm", "property": "relaxed structure and formation energy", "method": {"name": "r²SCAN", "program": "dft", "known_error": "On oxides and halides in our tests, it missed measured formation enthalpies by 0.07 eV per atom and volumes by 1% on average. Its competing phases and elements may have used any of our builds. Put on one zero, their energies agreed within 0.13 meV per atom in nine of ten, but about one magnetic run in fifty ended in another state."}, "notes": ["A learned potential took the relaxation's first steps, and DFT finished it. No distortion of lower symmetry was looked for, except any that an order of spins or orbitals brings, so the crystal may be unstable against one.", "The hull is built from a list of measured and predicted phases of these elements, in the same method. Most of those were relaxed by a learned potential and then loosely by DFT, which in a few left the potential's cell as it was.", "A label such as Li1 counts that element's sites, in the structure's order.", "The formation energy is relative to bcc Li, O₂ molecules and Cl₂ molecules.", "Our list of phases has no other structure of this formula, so none was compared.", "The gap in r²SCAN is typically 20 to 30% too narrow, by our tests."], "values": {"formation_energy_eV_per_atom": -2.008, "energy_above_hull_meV_per_atom": 19, "cohesive_energy_eV_per_atom": 3.73, "band_gap_eV": 5.79, "gap_is_direct": false, "least_direct_gap_eV": 6.03, "density_g_per_cm3": 2.08, "volume_Å3_per_atom": 12.46, "magnetic_order": "none", "dimensions_of_bonding": 3, "is_polar": false, "nearest_neighbours_Å": {"Li–O": 1.89, "Li–Cl": 2.52}, "neighbours": {"Li1": "2 O at 1.93 Å (180° apart) and 4 Cl at 2.71 Å [LiO₂Cl₄ octahedron, uneven bonds]", "Li2": "1 O at 1.89 Å, 5 Cl (1 at 2.52 and 4 at 2.71 Å) and 4 Li at 2.69 Å [LiOCl₅ octahedron, uneven bonds]", "Li3": "2 O at 1.91 Å (180° apart), 8 Li (2 at 2.69, 4 at 2.71 and 2 at 2.72 Å) and 4 Cl at 2.72 Å [LiO₂Cl₄ octahedron, uneven bonds]", "O": "6 Li (1 at 1.89, 4 at 1.91 and 1 at 1.93 Å)", "Cl1": "12 Li (4 at 2.71 and 8 at 2.72 Å)", "Cl2": "9 Li (1 at 2.52, 4 at 2.71 and 4 at 2.72 Å)"}, "lowest_mixture_of_other_formulas": [{"formula": "LiCl", "space_group": "Fm-3m", "share_of_atoms": 0.5, "formation_energy_eV_per_atom": -2.071, "structure_is_from": "the Materials Project"}, {"formula": "Li2O", "space_group": "Fm-3m", "share_of_atoms": 0.5, "formation_energy_eV_per_atom": -1.982, "structure_is_from": "the Materials Project"}], "energy_above_that_mixture_meV_per_atom": 19}, "structure": {"cell": {"a": 3.826, "c": 20.431}, "sites": [["Li", "2a", 0, 0, 0], ["Li", "4e", 0, 0, 0.187], ["Li", "8g", 0, 0.5, 0.0948], ["O", "4e", 0, 0, 0.0944], ["Cl", "2b", 0, 0, 0.5], ["Cl", "4e", 0, 0, 0.3102]], "relaxed_in": "r²SCAN", "before_relaxation": {"source": "a calculated one, made by putting other elements into a structure from the Materials Project or the Crystallography Open Database and relaxing it with the learned potential PET-OMat", "space_group": "I4/mmm", "cell": {"a": 3.836, "c": 20.896}, "sites": [["Li", "2a", 0, 0, 0], ["Li", "4e", 0, 0, 0.1865], ["Li", "8g", 0, 0.5, 0.0951], ["O", "4e", 0, 0, 0.0945], ["Cl", "2b", 0, 0, 0.5], ["Cl", "4e", 0, 0, 0.3099]]}}, "notes_on_the_results": {"notes": ["Through its 2 O and 4 Cl, Li1 shares faces with 8 Li, edges with 4 Li, and corners with 22 Li (Li–O/Cl–Li 120 to 180°). Through its 1 O and 5 Cl, Li2 shares faces with 4 Li, edges with 8 Li, and corners with 17 Li (Li–O/Cl–Li 119 to 180°). Through its 2 O and 4 Cl, Li3 shares faces with 8 Li, edges with 3 Li, and corners with 18 Li (Li–O/Cl–Li 119 to 180°).", "The relaxed crystal is itself among the listed phases, one from OQMD.", "No moments survive from a start with parallel spins.", "The band gap is indirect, from the zone-boundary point k = (0.5, 0.5, 0) to Γ. The least direct gap lies at the zone-boundary point k = (0.5, 0, 0.5). Here k is in the reciprocal axes of the conventional cell."]}, "run_times": {"relaxation_and_ground_state": ["The learned potential PET-MAD, first guess at the structure, which DFT may not use (12 atoms): 24 s on 4 vCPUs (Intel Xeon).", "r²SCAN single point, 2 runs (12 atoms): 7 s (72 k-points, spin-polarised) and 7 s (256 k-points) on 4 vCPUs (Intel Xeon 6975P-C).", "r²SCAN relaxation (12 atoms, 72 k-points, 5 steps): 6 s on 4 vCPUs (Intel Xeon 6975P-C).", "r²SCAN single point with band energies, 2 runs (12 atoms, 72 k-points): 7 s (bands at 56 k-points) and 9 s (bands at 40 k-points) on 4 vCPUs (Intel Xeon).", "Together these used 4.0 vCPU-minutes."]}}